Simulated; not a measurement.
{"formula": "LaRuAl4Ge2", "space_group": "P4/mmm", "property": "plasma frequency and Fermi velocity", "method": {"name": "r²SCAN", "program": "The DFT code and BoltzTraP2 26.3.1", "known_error": "In our tests on 28 metals, its plasma frequencies missed the measured ones by 13% in the median and were mostly too high, most of all in the magnets Fe and FeSn, at 1.7 and 2.6 times the measured."}, "notes": ["BoltzTraP2 interpolated the bands from 5819 irreducible k-points. The sums over the Fermi surface are at 300 K, without spin–orbit coupling. The plasma frequency is Drude's, unscreened. All electrons are taken to have one mean free path λ, which isn't calculated. Correlations that make electrons heavier are left out."], "structure": {"cell": {"a": 4.232, "c": 8.409}, "sites": [["La", "1a", 0, 0, 0], ["Ru", "1b", 0, 0, 0.5], ["Al", "4i", 0, 0.5, 0.3409], ["Ge", "2h", 0.5, 0.5, 0.1467]], "relaxed_in": "r²SCAN", "starting_structure": "a calculated one, made by putting other elements into a structure from the Materials Project or the Crystallography Open Database and relaxing it with the learned potential PET-OMat"}, "values": {"plasma_frequency_eV": 3.05, "rms_fermi_velocity_1e5_m_per_s": 4.97, "resistivity_times_mean_free_path_1e-16_ohm_m2": 28.4, "lowest_plasma_frequency_eV": 2.27, "highest_plasma_frequency_eV": 3.37, "resistivity_times_mean_free_path_along_best_axis_1e-16_ohm_m2": 23.9, "resistivity_times_mean_free_path_along_worst_axis_1e-16_ohm_m2": 45.3}, "ground_state": {"method": "r²SCAN", "program": "dft", "energy_above_hull_meV_per_atom": 32, "magnetic_order": "none"}, "notes_on_the_results": {"notes": ["The plasma frequency is 3.37 eV in the ab plane and 2.27 along c, with a root mean square of 3.05. On their own k-mesh, these sums have 0.27 states per eV and atom at the Fermi level.", "The resistivity times λ is 23.9 × 10⁻¹⁶ Ω m² in the ab plane and 45.3 along c, with a harmonic mean of 28.4."]}, "run_times": {"this_property": ["r²SCAN single point with band energies, 2 runs (8 atoms, 294 k-points): 12 s (bands at 60 k-points) and 13 s (bands at 140 k-points) on 4 vCPUs (AMD EPYC).", "r²SCAN single point with band energies, 11 runs (8 atoms, 294 k-points): from 7 s (bands at 354 k-points) to 37 s (bands at 2,176 k-points) on 16 vCPUs, summing to 2.6 min.", "BoltzTraP2, band interpolation and Boltzmann transport, 5 runs (8 atoms, 4 bands): from 3 s (60 irreducible k-points) to 31 s (2,176 irreducible k-points) on 4 vCPUs (Intel Xeon), summing to 51 s.", "BoltzTraP2, band interpolation and Boltzmann transport (8 atoms, 4 bands, 5,819 irreducible k-points): 2.5 min on 32 vCPUs (Intel Xeon).", "Together these used 2.1 vCPU-hours."]}}